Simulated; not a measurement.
{"formula": "Ba2EuO3Br", "space_group": "P4/nmm", "property": "magnetic ordering temperature, exchange couplings and magnons", "method": {"name": "r²SCAN+U (U = 5.4 eV on Eu) linear response, with a classical Monte Carlo", "program": "The DFT code and UppASD 6.0.2", "known_error": "Our tests had too few crystals with such spins to give its error."}, "notes": ["These values belong to the calculated collinear order, which may well not be the real one, and another order would have others.", "The spins are turned slightly, with all the electrons free to relax, and the energy is mapped on E = −Σ J e·e over pairs of unit vectors, so a positive J favours parallel spins.", "The response is on a k-mesh of 98 points, with 152 empty bands and a smearing of 0.05 eV.", "The Curie–Weiss temperature is much rougher than an ordering temperature, and can have the wrong sign where couplings compete.", "With the same couplings, quantum spins S would have mean-field and Curie–Weiss temperatures (S + 1)/S times as large as these classical ones.", "The model leaves out the spins' dipolar energy, which matters where they order at a few kelvin.", "With a U the couplings and magnons may still be too strong. Classical spins order too low, which can hide that in the temperature.", "The remaining notes are on the crystal's structure and ground state.", "r²SCAN puts Eu's filled 4f levels too high, which narrows the gap of a compound of divalent Eu or closes it, and its volume can be 5% too small. It also binds trivalent Eu too weakly, by about 0.6 eV for each Eu atom beyond its usual error, in our test against measurement.", "Beside the open 4f shell of trivalent Ce, Eu or Yb, the gap in r²SCAN usually opens at the 4f levels, and was 4 to 8 times too narrow in our tests on five oxides.", "r²SCAN can choose the wrong magnetic order, or give one to a crystal that really has none."], "caution": "Some of these results are doubtful; see the notes after them.", "structure": {"origin_choice": 2, "cell": {"a": 4.474, "c": 15.335}, "sites": [["Ba", "2c", 0.25, 0.25, 0.0915], ["Ba", "2c", 0.25, 0.25, 0.3431], ["Eu", "2c", 0.25, 0.25, 0.7873], ["O", "2c", 0.25, 0.25, 0.9313], ["O", "4f", 0.75, 0.25, 0.2354], ["Br", "2c", 0.25, 0.25, 0.5751]], "relaxed_in": "r²SCAN", "starting_structure": "a calculated one, made by putting other elements into a structure from the Materials Project or the Crystallography Open Database and relaxing it with the learned potential PET-OMat"}, "values": {"curie_temperature_K": null}, "ground_state": {"method": "r²SCAN", "program": "dft", "energy_above_hull_meV_per_atom": 15, "magnetic_order": "ferromagnetic", "kind_of_order_is_decided_in_this_method": false}, "notes_on_the_results": {"notes": ["None of the figures below is given as a value, since its Eu has the moment of the trivalent ion, whose real orbital moment cancels its spin, so that the real crystal may lack the model's spins on Eu.", "In this calculation it is an insulator. Its spins are Eu 5.99 μB, with what they induce around them.", "The chief couplings in meV, each with the first atom's number of such neighbours: Eu–Eu −0.88 (4 at 4.47 Å).", "All of one atom's couplings add up to: Eu −3.50 meV. The model fades them out between 7 and 14 Å, and each sum is of the faded ones, though the chief couplings are given whole.", "Cooled in UppASD, the model ends in a spiral or canted state, 3.5 meV per spin below this order. In that state the Eu–Eu pairs at 4.47 Å that are parallel in this order have a mean cosine of −1.00, and the Eu–Eu pairs at 7.25 Å that are parallel in this order have a mean cosine of 0.00.", "In a classical Monte Carlo (UppASD) the cooled state orders at 5.9 K, against 14 K in mean field. That state isn't the collinear order that was calculated. Couplings from small turns may not hold so far from the calculated order, so they suggest only that turning some spins would lower it. In one direction its order has next to no stiffness, since its layers or chains are hardly coupled or since couplings cancel, and a lone layer or chain of such spins never quite orders. So the Monte Carlo's figure is only an estimate: the temperature at which the order spreads across the finite sample that was simulated, or across one of its layers. Whether and where the real crystal orders would depend on its anisotropy and on quantum fluctuations, which are left out. The Curie–Weiss temperature is −14 K for these classical spins.", "In our tests this response put near neighbours' couplings up to about 4 meV too far in favour of the order that it started from. With couplings as weak as these, that can decide whether the order is stable, and raise its temperature and its magnons' energies and speeds.", "The remaining notes are on the crystal's structure and ground state.", "Its Eu has a moment of about 6 μB, which marks it as trivalent, or nearly so. The real trivalent ion has no moment in its ground state, since its orbital moment, which is left out here, cancels its spin. r²SCAN also puts its one empty majority-spin 4f level at or just above the Fermi level, which closes any real gap or makes it far too narrow.", "The magnetic order is undecided, since the lowest states are too close to rank with confidence.", "A distortion to a lower symmetry strains the crystal by up to 0.4%, which is averaged out in the structure that is given."]}, "run_times": {"this_property": ["r²SCAN+U single point (14 atoms, 50 k-points, spin-polarised, light settings): 82 s on 4 vCPUs (Intel Xeon).", "r²SCAN+U single point with exchange couplings (14 atoms, 98 k-points, spin-polarised): 13 min on 16 vCPUs (Intel Xeon).", "UppASD, classical Heisenberg Monte Carlo temperature scan with the model's ground state (2 spins and 68 couplings per cell, supercells of some thousands of spins): 23 s on 16 vCPUs (Intel Xeon).", "Together these used 3.7 vCPU-hours."]}}